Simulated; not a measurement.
{"formula": "MnPd8Al2", "space_group": "Immm", "property": "magnetocrystalline anisotropy and orbital moments", "method": {"name": "r²SCAN with spin–orbit coupling, in the projected form, by second variation, summed by tetrahedra", "program": "dft", "known_error": "On 20 ferromagnetic metals in our tests, given their measured structures and orders, it had the measured easy direction for 16 and the anisotropy constant within a factor of two for 10, but another order can reverse its sign. r²SCAN has no unique form for spins that can tilt. On 60 random magnets with small cells, in the DFT code but with smearing, older PAW data and coarser k-meshes, the spin–orbit part in its multicollinear form, which we trust less, differed from the projected form's by a median of 21%, and had the other sign for 6. In the projected form, second variation came within 10% of self-consistent runs for 56 of the 58 of those that had both."}, "notes": ["These values belong to the calculated collinear order, which may well not be the real one, and another order would have others.", "The anisotropy field is 2K/M, the magnetic hardness is √(K/μ₀M²), and the bound on the energy product is for a coercivity as large as that field.", "The anisotropy is for 0 K, and includes the dipolar energy. We haven't tested the orbital moments against measurements.", "An element's sites are numbered as they come in the structure.", "The remaining notes are on the crystal's structure and ground state.", "r²SCAN can give a metal moments that are too large, or that the real one lacks, and can choose the wrong order."], "caution": "The crystal's structure or ground state is in some doubt; see the notes after the results.", "values": {"anisotropy_constant_MJ_per_m3": 0.14, "anisotropy_energy_meV_per_magnetic_atom": 0.15, "easy_axis": "a", "hard_axis": "c", "direction_is_clear_of_the_k_point_error": true, "anisotropy_field_T": 1.1, "magnetic_hardness_parameter": 1.29, "bound_on_the_energy_product_kJ_per_m3": 22, "spin_magnetisation_T": 0.33, "orbital_moments_μB": {"spins along a": {"Mn": 0.016, "Pd1": 0.004, "Pd2": 0.004, "Pd3": 0.002}, "spins along b": {"Mn": 0.016, "Pd1": 0.004, "Pd2": 0.0, "Pd3": 0.004}}}, "structure": {"cell": {"a": 4.042, "b": 6.887, "c": 11.823}, "sites": [["Mn", "2a", 0, 0, 0], ["Pd", "4h", 0, 0.1937, 0.5], ["Pd", "4j", 0.5, 0, 0.1462], ["Pd", "8l", 0, 0.2814, 0.161], ["Al", "4i", 0, 0, 0.3062]], "relaxed_in": "r²SCAN", "starting_structure": "a calculated one from the Alexandria database"}, "ground_state": {"method": "r²SCAN", "program": "dft", "energy_above_hull_meV_per_atom": 36, "magnetic_order": "ferromagnetic", "kind_of_order_is_decided_in_this_method": false}, "notes_on_the_results": {"notes": ["Spin–orbit coupling is added to the collinear state by second variation. In r²SCAN the spin moments within atomic spheres are Mn 4.15, Pd1 0.06, Pd2 0.08, Pd3 0.04 μB.", "The easiest direction is a. Spins along b cost 0.148 meV per magnetic atom more, and along c, the hardest, 0.328. The barrier between the first two is K = 0.144 MJ/m³, to within about 0.021 from the k-points and how they are summed.", "In meV per magnetic atom, the energy along b less that along a is made of +0.121 from spin–orbit coupling in second variation with smearing, −0.010 from removing the smearing and +0.037 from the dipolar fields between the atoms (without a sample's shape). Half the change in each element's spin–orbit energy is Mn −0.104, Pd +0.221, Al −0.001. That splits what two elements cause together equally between them, and would add up to the first part if second order were exact.", "Orbital moments are means over a site's atoms, projected on orthogonalised (Löwdin) atomic orbitals, in second variation, and positive where parallel to the atom's spin.", "The dipolar part is summed over the spin density of the run without spin–orbit coupling. It leaves out each atom's field on itself, taking an atom to be all the points that lie nearest to it. With touching spheres as the atoms, it would be +0.035 meV per magnetic atom, in place of +0.037.", "In its projected form, r²SCAN sees the spin density only along the direction that is being tested, so a tilt of the spins away from that direction has no exchange field.", "The finest k-mesh has 2,592 points. The directions' energies are summed on it by tetrahedra, which have no smearing but converge more slowly with the k-mesh. The density, the spin and orbital moments and the elements' shares have a Gaussian smearing of 0.1 eV. The PAW data and the cutoff, of 528 eV, are the defaults of the DFT code.", "The remaining notes are on the crystal's structure and ground state.", "The magnetic order is undecided, since the lowest states are too close to rank with confidence."]}, "run_times": {"this_property": ["r²SCAN single point (11 atoms, 324 k-points, spin-polarised): 20 s on 8 vCPUs (Intel Xeon).", "NumPy and SciPy, dipolar sum over the spin density: 4 s on 8 vCPUs (Intel Xeon).", "r²SCAN single point with force-theorem magnetic anisotropy, continued from the converged state (11 atoms, 324 k-points, 2,592-point k-mesh for the non-self-consistent bands, spin-polarised): 2.9 min on 8 vCPUs (Intel Xeon).", "Together these used 26 vCPU-minutes."]}}